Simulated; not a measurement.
{"formula": "Cr3Co2Ga2", "space_group": "R3m", "property": "plasma frequency and Fermi velocity", "method": {"name": "r²SCAN", "program": "The DFT code and BoltzTraP2 26.3.1", "known_error": "In our tests on 28 metals, its plasma frequencies missed the measured ones by 13% in the median and were mostly too high, most of all in the magnets Fe and FeSn, at 1.7 and 2.6 times the measured."}, "notes": ["BoltzTraP2 interpolated the bands from 338 irreducible k-points. The sums over the Fermi surface are at 300 K, without spin–orbit coupling. The plasma frequency is Drude's, unscreened. All electrons are taken to have one mean free path λ, which isn't calculated. Correlations that make electrons heavier are left out.", "These are the figures of the magnetic order that is given, and can change much with that order.", "The remaining notes are on the crystal's structure and ground state.", "r²SCAN puts the magnetic metals Cr, Fe and Co too low in energy beside many of their compounds, so one that has been made can seem unstable, most of all where that element is among its competing phases.", "r²SCAN can give a metal moments that are too large, or that the real one lacks, and can choose the wrong order.", "r²SCAN's large moments on Cr made several metals' volumes over 5% too large in our tests."], "caution": "The crystal's structure or ground state is in some doubt; see the notes after the results.", "values": {"plasma_frequency_eV": 2.05, "rms_fermi_velocity_1e5_m_per_s": 2.34, "resistivity_times_mean_free_path_1e-16_ohm_m2": 30.7, "lowest_plasma_frequency_eV": 0.38, "highest_plasma_frequency_eV": 2.5, "resistivity_times_mean_free_path_along_best_axis_1e-16_ohm_m2": 20.7, "resistivity_times_mean_free_path_along_worst_axis_1e-16_ohm_m2": 727}, "structure": {"cell": {"a": 4.093, "c": 18.027}, "sites": [["Cr", "3a", 0, 0, 0], ["Cr", "3a", 0, 0, 0.2768], ["Cr", "3a", 0, 0, 0.5703], ["Co", "3a", 0, 0, 0.1387], ["Co", "3a", 0, 0, 0.711], ["Ga", "3a", 0, 0, 0.4196], ["Ga", "3a", 0, 0, 0.8501]], "relaxed_in": "r²SCAN", "starting_structure": "a calculated one from the Open Quantum Materials Database"}, "ground_state": {"method": "r²SCAN", "program": "dft", "energy_above_hull_meV_per_atom": 71, "magnetic_order": "antiferromagnetic", "kind_of_order_is_decided_in_this_method": false}, "notes_on_the_results": {"notes": ["The plasma frequency is 2.50 eV in the ab plane and 0.38 along c, with a root mean square of 2.05. On their own k-mesh, these sums have 0.37 states per eV and atom at the Fermi level.", "The resistivity times λ is 20.7 × 10⁻¹⁶ Ω m² in the ab plane and 727 along c, with a harmonic mean of 30.7.", "The remaining notes are on the crystal's structure and ground state.", "The magnetic order is undecided, since the lowest states are too close to rank with confidence."]}, "run_times": {"this_property": ["r²SCAN single point with band energies, 5 runs (14 atoms, 675 k-points, spin-polarised): from 32 s (bands at 49 k-points) to 74 s (bands at 320 k-points) on 16 vCPUs, summing to 4.3 min.", "BoltzTraP2, band interpolation and Boltzmann transport, 3 runs (14 atoms, 18 bands): from 5 s (49 irreducible k-points) to 5 s (338 irreducible k-points) on 4 vCPUs (Intel Xeon), summing to 15 s.", "Together these used 70 vCPU-minutes."]}}